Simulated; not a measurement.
{"formula": "ZnIn6Sb2", "space_group": "P-62m", "property": "orbital make-up of the electronic states", "method": {"name": "r²SCAN+rVV10, with Löwdin's projections of the states", "program": "our DFT code", "known_error": "In our tests on 61 crystals, our DFT code and VASP agreed within 0.05 eV on a centre and 1 point on a share nine times in ten, but another choice of orbitals often changes a share by 10 to 60% of itself, and typically moves a centre by 0.1 eV, or by 0.3 for an early metal's d and 0.7 for a metal's p."}, "notes": ["Our DFT code projects the states on free atoms' orbitals, made orthogonal by Löwdin's method, and our own script averages over energy, so counts and shares are approximate.", "A shell's centre is the mean energy of the middle 80% of its filled states, over all its element's atoms, and its marks are the means around their 10% and 90% points. Its count includes its share of the bonds, so a formally empty shell has one too.", "In our tests against measurement (in arXiv:1505.05245 and arXiv:2007.11150), r²SCAN put the d states of Zn and Cd 1.6 to 3.2 eV too high.", "Energies are from the Fermi level, and states are counted down to −17 eV. A shell may have gaps between its marks, so its centre is a mean and needn't be a level. Weight in a distant band can pull a mark far out, and the centre too.", "Densities of states are of both spins, and are converged to about 5%, except beside narrow peaks and in dips. Those at the Fermi level are averaged over about 0.1 eV, so beside a steep edge they take in its tail.", "The rest of the states lies in shells that aren't named, such as most elements' outer s, or in no orbital, as between the atoms. Most metals' empty p shells aren't projected on, so their neighbours' counts and shares take in part of that weight.", "These states are calculated without spin–orbit coupling, which would split In 5p and Sb 5p."], "structure": {"cell": {"a": 7.851, "c": 4.39}, "sites": [["Zn", "1a", 0, 0, 0], ["In", "3f", 0.3866, 0, 0], ["In", "3g", 0.7583, 0, 0.5], ["Sb", "2d", "1/3", "2/3", 0.5]], "relaxed_in": "r²SCAN+rVV10", "starting_structure": "a calculated one from the Alexandria database"}, "values": {"filled_shells": {"Zn 3d": {"electrons_per_atom": 9.9, "centre_eV": -7.73, "lower_mark_eV": -7.8, "upper_mark_eV": -7.7}, "In 5s": {"electrons_per_atom": 1.5, "centre_eV": -4.47, "lower_mark_eV": -8.4, "upper_mark_eV": -0.9}, "In 5p": {"electrons_per_atom": 1.7, "centre_eV": -3.93, "lower_mark_eV": null, "upper_mark_eV": -0.7}, "Sb 5s": {"electrons_per_atom": 1.6, "centre_eV": -9.07, "lower_mark_eV": -10.9, "upper_mark_eV": -3.3}, "Sb 5p": {"electrons_per_atom": 3.3, "centre_eV": -3.14, "lower_mark_eV": -6.5, "upper_mark_eV": -0.7}}, "states_at_the_fermi_level_per_eV_per_atom": 0.47, "mean_states_per_eV_per_atom_in_ranges_from_the_fermi_level": {"−1.5 to 0 eV": 0.42, "−0.3 to 0 eV": 0.43, "0 to 0.3 eV": 0.42, "0 to 1.5 eV": 0.41}, "shares_at_the_fermi_level_percent": {"In 5p": 46, "In 5s": 24, "Sb 5p": 21, "Sb 5s": 3, "the rest": 6}, "states_at_the_fermi_level_per_eV_per_atom_of_its_element": {"Zn 3d": 0.013, "In 5s": 0.17, "In 5p": 0.33, "Sb 5s": 0.07, "Sb 5p": 0.44}}, "ground_state": {"method": "r²SCAN+rVV10", "program": "our DFT code", "energy_above_hull_meV_per_atom": 124, "magnetic_order": "none"}, "notes_on_the_results": {"notes": ["Part of In 5p lies far down, among the s bands, which pull its lower mark down to −9.4 eV, so that isn't given as a value.", "Within 1.5 eV of the Fermi level the density of states, per eV and atom and averaged over about 0.1 eV, is highest (0.50) at +0.70 eV. Within 1.5 eV of the Fermi level it is lowest (0.32) at +0.95 eV."]}, "run_times": {"this_property": ["Our DFT code, r²SCAN+rVV10 single point with density of states (9 atoms, 288 k-points, 1,500-point k-mesh for the density of states): 26 s on 16 vCPUs (AMD EPYC)."]}}